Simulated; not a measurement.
{"formula": "Fe9Ti3O16", "space_group": "P-1", "property": "magnetic ground state among collinear orders", "method": {"name": "r²SCAN+U (U = 2.5 eV on Fe and 1.4 eV on Ti)", "program": "dft", "known_error": "On oxides and halides with a U in our tests, it told rightly whether a magnet has a net moment or is an antiferromagnet in 158 of 184, missed measured ordered moments by 0.3 μB on average, and gave an order to 10 of 11 that really have none. Its competing phases and elements may have used any of our builds. Put on one zero, their energies agreed within 0.13 meV per atom in nine of ten, but about one magnetic run in fifty ended in another state."}, "notes": ["The moments are spins alone, and a site's is that within a sphere whose radius is about 0.4 of its atom's shortest bond.", "A label such as Fe1 counts that element's sites, in the structure's order.", "In our tests on oxides, the gap in r²SCAN with a U missed measured ones by 0.5 eV on average, and was about as often too wide as too narrow."], "caution": "Some of these results are doubtful; see the notes after them.", "values": {"magnetic_order": "ferrimagnetic", "kind_of_order_is_decided_in_this_method": true, "net_moment_μB_per_formula_unit": 2.0, "magnetisation_T": 0.075, "site_moments_μB": {"Fe1": 3.4, "Fe2": 3.38, "Fe3": 3.39, "Fe4": 3.4, "Fe5": -3.75, "Fe6": -3.33, "Fe7": 3.4, "Fe8": 3.4, "Fe9": 3.37, "Fe10": -3.75, "Fe11": -3.28, "Ti2": -0.05, "Ti3": -0.06, "Ti4": -0.04, "O1": 0.06, "O2": -0.07, "O3": -0.09, "O4": 0.04, "O7": -0.06, "O8": -0.05, "O10": 0.09, "O11": -0.08, "O12": -0.07, "O13": -0.08}, "list_of_orders": [{"order": "the ground state's order (spins opposed in none of the Fe7–Fe8 pairs at 2.97 Å, none of the Fe1–Fe3 pairs at 3.00 Å, none of the Fe3–Fe9 pairs at 3.00 Å, none of the Fe2–Fe9 pairs at 3.04 Å and all of the Fe11–Fe3 pairs at 3.41 Å)", "energy_meV_per_magnetic_atom": -73}, {"order": "spins opposed in none of the Fe7–Fe8 pairs at 2.97 Å, none of the Fe1–Fe3 pairs at 3.00 Å, none of the Fe3–Fe9 pairs at 3.00 Å, all of the Fe2–Fe9 pairs at 3.04 Å and all of the Fe11–Fe3 pairs at 3.41 Å", "energy_meV_per_magnetic_atom": -66}, {"order": "spins opposed in half of the Fe7–Fe8 pairs at 2.97 Å, none of the Fe1–Fe3 pairs at 3.00 Å, none of the Fe3–Fe9 pairs at 3.00 Å, none of the Fe2–Fe9 pairs at 3.04 Å and all of the Fe11–Fe3 pairs at 3.41 Å", "energy_meV_per_magnetic_atom": -63}, {"order": "spins opposed in all of the Fe7–Fe8 pairs at 2.97 Å, none of the Fe1–Fe3 pairs at 3.00 Å, all of the Fe3–Fe9 pairs at 3.00 Å, none of the Fe2–Fe9 pairs at 3.04 Å and all of the Fe11–Fe3 pairs at 3.41 Å", "energy_meV_per_magnetic_atom": -54}, {"order": "parallel spins", "energy_meV_per_magnetic_atom": 0}]}, "structure": {"cell": {"a": 5.982, "b": 10.426, "c": 10.468, "alpha": 98.46, "beta": 90.24, "gamma": 106.33}, "sites": [["Fe", "1a", 0, 0, 0], ["Fe", "1b", 0, 0, 0.5], ["Fe", "1d", 0.5, 0, 0], ["Fe", "1h", 0.5, 0.5, 0.5], ["Fe", "2i", 0.1008, 0.694, 0.5362], ["Fe", "2i", 0.1471, 0.8101, 0.2204], ["Fe", "2i", 0.2464, 0.4956, 0.7458], ["Fe", "2i", 0.2487, 0.503, 0.2546], ["Fe", "2i", 0.2462, 0.9941, 0.7513], ["Fe", "2i", 0.3538, 0.1996, 0.285], ["Fe", "2i", 0.4031, 0.2979, 0.973], ["Ti", "1c", 0, 0.5, 0], ["Ti", "1f", 0.5, 0, 0.5], ["Ti", "2i", 0.1246, 0.754, 0.8781], ["Ti", "2i", 0.3746, 0.256, 0.632], ["O", "2i", 0.0522, 0.6064, 0.1756], ["O", "2i", 0.0654, 0.1408, 0.1866], ["O", "2i", 0.0675, 0.6337, 0.6978], ["O", "2i", 0.0874, 0.1274, 0.6696], ["O", "2i", 0.1583, 0.3783, 0.065], ["O", "2i", 0.1811, 0.8591, 0.0438], ["O", "2i", 0.1933, 0.3614, 0.5587], ["O", "2i", 0.2112, 0.8868, 0.5666], ["O", "2i", 0.2782, 0.6195, 0.935], ["O", "2i", 0.2991, 0.1025, 0.9278], ["O", "2i", 0.3286, 0.1218, 0.4428], ["O", "2i", 0.33, 0.6357, 0.4384], ["O", "2i", 0.4218, 0.8583, 0.817], ["O", "2i", 0.4324, 0.3576, 0.7935], ["O", "2i", 0.4469, 0.3899, 0.3155], ["O", "2i", 0.4525, 0.8791, 0.3353]], "relaxed_in": "r²SCAN+U (U = 2.5 eV on Fe and 1.4 eV on Ti)", "starting_structure": "a calculated one from the Materials Project"}, "ground_state": {"method": "r²SCAN+U", "program": "dft", "energy_above_hull_meV_per_atom": 10}, "notes_on_the_results": {"notes": ["By their coarse meshes of k-points, the list's energies can be several meV off.", "The lowest calculated mixture of competing phases rests on the fitted energy of Fe, with which that metal's compounds are usually off by 0.1 eV for each of its atoms, and seldom by over 0.3. Alloys and other metal-rich compounds of Fe are left out in r²SCAN+U, and one of them might lower the mixture.", "Spins are parallel out to 3.03 Å, and opposed in all of the Fe11–Fe3 pairs at 3.37 Å and in all of the Fe1–Fe11 pairs at 3.41 Å.", "This is the lowest state found from 91 collinear starts. The list's distances and energies, per Fe, are from rougher runs with fewer k-points, on the structure relaxed from parallel spins. With the two compared states relaxed and with the full k-points, this state lies 76 meV per Fe below parallel spins. The list leaves out further states, from −62 up.", "The electrons with a U may settle in several states, and this is the lowest that a search found in this cell."]}}